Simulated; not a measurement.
{"formula": "Bi2GeO5", "space_group": "Cmc2_1", "property": "surface energy and band edges", "of": {"face": "(1 0 0)", "terminations": ["half a plane of O, with Bi at 1.14 Å beneath it as cut", "half a plane of O, with GeO at 1.51 Å beneath it as cut"]}, "method": {"name": "r²SCAN on a slab", "program": "dft"}, "notes": ["The cut leaves half of one plane on each side, and a face that ends in a whole plane can have very different values.", "The cut breaks 6.7 Bi–O (2.48 to 2.49 Å) and 3.4 Ge–O (1.73 Å) bonds per nm², for the two new faces together.", "The slab's two sides differ, so its energy and stress are their means, and any pair of numbers is in the order of the terminations.", "The slab is bare and stoichiometric. A learned potential (PET-OMat) chose its cut.", "The values leave out spin–orbit coupling.", "The remaining notes are on the crystal's structure and ground state.", "With spin–orbit coupling a gap in r²SCAN is usually too narrow, so it needn't be nearer the real one than the gap without."], "caution": "Some of these results are doubtful; see the notes after them.", "values": {"mean_surface_energy_J_per_m2": null, "ionisation_energy_eV": null, "electron_affinity_eV": null}, "structure": {"cell": {"a": 15.722, "b": 5.52, "c": 5.402}, "sites": [["Bi", "8b", 0.1684, 0.2194, 0], ["Ge", "4a", 0, 0.3138, 0.4577], ["O", "4a", 0, 0.4164, 0.7717], ["O", "8b", 0.0959, 0.1682, 0.4064], ["O", "8b", 0.2481, 0.0147, 0.7235]], "relaxed_in": "r²SCAN", "starting_structure": "a calculated one from the Materials Project", "slab": {"atoms": 96, "thickness_A": 23.6, "surface_cell": {"a": 7.72, "b": 7.72, "gamma": 88.8}}}, "ground_state": {"method": "r²SCAN", "program": "dft", "energy_above_hull_meV_per_atom": 8, "magnetic_order": "none"}, "notes_on_the_results": {"notes": ["As cut, the slab has an electric field inside, from a polar cut or from charge that passes between its sides, and it wasn't relaxed. Another termination of this face needn't have one. Such a field tilts a slab's levels, and makes its energy depend on its thickness. So its figures are unreliable, and none is given as a value.", "The remaining notes are on the crystal's structure and ground state.", "Learned potentials relaxed some other structures of this formula and put them higher, and DFT didn't calculate them, so one may still be lower.", "Without spin–orbit coupling, a wide gap in r²SCAN of an oxide of Bi is typically within about 10% of the measured edge of absorption."], "on_the_method": {"known_error": "None applies, since it gives no value."}}, "run_times": {"this_property": ["The learned potential PET-OMat, first guess at the structure, which DFT may not use (16 atoms): 9 s on 4 vCPUs (AMD EPYC).", "The learned potential PET-OMat, screening and relaxations of candidate slabs, 4 runs (at most 128 atoms): from 81 s (1 face) to 7.1 min (13 faces) on 16 vCPUs, summing to 13 min.", "r²SCAN relaxation in a fixed cell, 6 runs (6 k-points, cell with vacuum): from 53 s (32 atoms, 8 steps) to 14 min (48 atoms, 13 steps) on 16 vCPUs (AMD EPYC), summing to 27 min.", "r²SCAN single point, 12 runs: from 16 s (32 atoms, 36 k-points) to 18 min (96 atoms, 49 k-points, cell with vacuum) on 16 vCPUs, summing to 30 min.", "r²SCAN single point, 7 runs: from 9 s (16 atoms, 80 k-points) to 53 s (32 atoms, 6 k-points, cell with vacuum) on 4 vCPUs (AMD EPYC), summing to 3.4 min.", "r²SCAN single point with band energies, 3 runs (cell with vacuum): from 86 s (48 atoms, 12 k-points, bands at 22 k-points) to 6.5 min (80 atoms, 8 k-points, bands at 18 k-points) on 16 vCPUs (AMD EPYC), summing to 9.5 min.", "r²SCAN single point with band energies, 2 runs (16 atoms, bands at 1 k-point): 17 s (24 k-points) and 20 s (36 k-points) on 4 vCPUs (Intel Xeon).", "HSE06 single point, 4 runs: from 34 s (16 atoms, 24 k-points) to 29 min (48 atoms, 6 k-points, cell with vacuum) on 16 vCPUs (AMD EPYC), summing to 37 min.", "Together these used 32 vCPU-hours.", "These runs were for 5 cuts of its faces together."]}}